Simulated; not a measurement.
{"formula": "La2Mo3O12", "space_group": "C2/c", "property": "refractive index and optical absorption", "method": {"name": "r²SCAN by independent particles, moved to HSE06's gap, without excitons, local fields, phonons or spin–orbit coupling", "program": "dft", "known_error": "In our tests on 54 crystals with direct gaps over 1.2 eV, it missed the refractive index measured below the gap by 3% on average, while Abbe numbers were about a quarter too high, and absorption near the edge was often only half the measured."}, "notes": ["r²SCAN misplaces the f levels of La, so the transitions from or to them are unreliable.", "The onsets share the error of HSE06's gap. In our tests on 35 oxides of early transition metals to which it gave over 4 eV, HSE06's gap was always wider than the measured one, mostly an edge of absorption, by 1.0 eV on average.", "The remaining notes are on the crystal's structure and ground state.", "In a wide-gap oxide of Ti, V, Nb, Ta, Mo or W, the gap in r²SCAN is typically 0 to 15% below the measured edge of absorption, by our tests."], "structure": {"cell": {"a": 7.594, "b": 11.909, "c": 12.035, "beta": 108.26}, "sites": [["La", "8f", 0.1706, 0.1236, 0.0908], ["Mo", "4e", 0, 0.8751, 0.25], ["Mo", "8f", 0.1656, 0.3708, 0.5746], ["O", "8f", 0.0169, 0.447, 0.9007], ["O", "8f", 0.0621, 0.2748, 0.4616], ["O", "8f", 0.1203, 0.2036, 0.8797], ["O", "8f", 0.157, 0.0442, 0.4576], ["O", "8f", 0.1622, 0.0385, 0.7168], ["O", "8f", 0.232, 0.1978, 0.291]], "relaxed_in": "r²SCAN", "starting_structure": "a calculated one from the Materials Project"}, "values": {"refractive_index_at_long_wavelengths": 2.04, "electronic_permittivity": 4.17, "refractive_index_at_589_nm": 2.1, "refractive_index_at_589_nm_by_polarisation": {"along b": 2.06, "nearly perpendicular to the ab plane": 2.11, "at 4° from a": 2.11}, "birefringence_at_long_wavelengths": 0.047, "birefringence_at_589_nm": 0.051, "abbe_number": 28, "onset_of_direct_absorption_at_1_per_μm_eV": 5.17, "onset_above_band_gap_eV": 0.07, "onset_of_direct_absorption_at_10_per_μm_eV": 5.31, "direct_absorption_at_589_nm_per_μm": 0, "efficiency_of_an_ideal_solar_cell_0.5_μm_thick_by_direct_absorption_percent": 0.0}, "ground_state": {"method": "r²SCAN", "program": "dft", "energy_above_hull_meV_per_atom": 0, "magnetic_order": "none"}, "notes_on_the_results": {"notes": ["Every transition is moved up by 1.07 eV, which makes the least direct gap 5.11 eV, as in HSE06. That is also its band gap, to within 0.02 eV.", "The transition across r²SCAN's least direct gap, at Γ, is forbidden or nearly so: its Kane energy 2|p|²/m is under 0.01 eV. The first transition at that point whose mean Kane energy is 1 eV or more lies 0.58 eV higher.", "Some polarisation reaches 1 per μm at 5.13 eV, and at 5.21 eV all of them do, a spread of 0.08 eV. The first polarisation lies at 18° from c and the last at 18° from a, 35° apart.", "Up to 12 eV, the mean ε₂, smoothed, has peaks of 7.3 at 5.9 eV and 6.0 at 9.4 eV."]}, "run_times": {"this_property": ["HSE06 single point with band energies (34 atoms, 12 k-points, bands at 5 k-points): 51 s on 16 vCPUs (AMD EPYC).", "r²SCAN single point with independent-particle optics, 2 runs (34 atoms, 45 k-points): 26 s (1 k-point for the optics, 139 empty bands) and 14 min (186 empty bands) on 16 vCPUs (AMD EPYC).", "Together these used 4.0 vCPU-hours."]}}